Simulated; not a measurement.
{"formula": "NaBiMnCl6", "space_group": "P-31c", "property": "Bader charges", "method": {"name": "r²SCAN+U+rVV10 (U = 1.7 eV on Mn), with Bader's analysis of the density", "program": "our DFT code", "known_error": "In our tests on over 100 crystals, our DFT code's and VASP's mean charges of an element differed by 0.01 e in the median, and by about 0.3 e at most, in perchlorates, where our DFT code's match a calculation with all the electrons."}, "notes": ["A Bader charge is not an oxidation state: in a salt it's usually smaller, and in an alloy it also counts how the atoms share the space.", "Our own script averages the atoms' charges, and gives any maximum of the density on a bond between two like atoms of a non-metal or metalloid to those atoms.", "The values leave out spin–orbit coupling.", "The remaining notes are on the crystal's structure and ground state.", "In our tests on five chlorides and bromides, the gap in r²SCAN with a U was up to 1.5 eV too narrow.", "With spin–orbit coupling a gap in r²SCAN+U+rVV10 is usually too narrow, so it needn't be nearer the real one than the gap without.", "r²SCAN+U+rVV10 can choose the wrong magnetic order, or give one to a crystal that really has none."], "caution": "The crystal's structure or ground state is in some doubt; see the notes after the results.", "values": {"mean_charges_e": {"Na": 0.89, "Bi": 1.77, "Mn": 1.46, "Cl": -0.69}, "mean_basin_volumes_Å3": {"Na": 9.5, "Bi": 20.2, "Mn": 11.2, "Cl": 31.9}}, "structure": {"cell": {"a": 6.705, "c": 12.001}, "sites": [["Na", "2b", 0, 0, 0], ["Bi", "2c", "1/3", "2/3", 0.25], ["Mn", "2d", "2/3", "1/3", 0.25], ["Cl", "12i", 0.0203, 0.3602, 0.6277]], "relaxed_in": "r²SCAN+U+rVV10 (U = 1.7 eV on Mn)", "starting_structure": "a calculated one from the Alexandria database"}, "ground_state": {"method": "r²SCAN+U+rVV10", "program": "our DFT code", "energy_above_hull_meV_per_atom": 0, "magnetic_order": "antiferromagnetic", "kind_of_order_is_decided_in_this_method": false}, "notes_on_the_results": {"notes": ["The remaining notes are on the crystal's structure and ground state.", "The magnetic order is undecided, since the lowest states are too close to rank with confidence.", "The gap depends on the order: in r²SCAN+U+rVV10 and on the same k-points, another state, with a net moment of 5.0 μB per formula unit, has a gap that is 0.06 eV narrower."]}, "run_times": {"this_property": ["Our DFT code, r²SCAN+U+rVV10 single point with Bader charges (18 atoms, 108 k-points, spin-polarised): 29 s on 16 vCPUs (Intel Xeon)."]}}